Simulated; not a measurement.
{"formula": "V2RuB2", "space_group": "P4/mbm", "property": "Bader charges", "method": {"name": "r²SCAN, with Bader's analysis of the density", "program": "our DFT code", "known_error": "In our tests on over 100 crystals, our DFT code's and VASP's mean charges of an element differed by 0.01 e in the median, and by about 0.3 e at most, in perchlorates, where our DFT code's match a calculation with all the electrons."}, "notes": ["A Bader charge is not an oxidation state: in a salt it's usually smaller, and in an alloy it also counts how the atoms share the space.", "Our own script averages the atoms' charges, and gives any maximum of the density on a bond between two like atoms of a non-metal or metalloid to those atoms.", "Electrons between the atoms, as in an electride, count as an atom's unless the density has a maximum there."], "caution": "The crystal's structure or ground state is in some doubt; see the notes after the results.", "structure": {"cell": {"a": 5.736, "c": 3.02}, "sites": [["V", "4g", 0.1722, 0.6722, 0], ["Ru", "2b", 0, 0, 0.5], ["B", "4h", 0.3882, 0.8882, 0.5]], "relaxed_in": "r²SCAN", "starting_structure": "a calculated one from the Alexandria database"}, "values": {"mean_charges_e": {"V": 1.26, "Ru": -0.61, "B": -0.96}, "mean_basin_volumes_Å3": {"V": 8.3, "Ru": 15.0, "B": 9.0}}, "ground_state": {"method": "r²SCAN", "program": "our DFT code", "energy_above_hull_meV_per_atom": 61, "magnetic_order": "ferromagnetic", "kind_of_order_is_decided_in_this_method": false}, "notes_on_the_results": {"notes": ["The remaining notes are on the crystal's structure and ground state.", "The magnetic order is undecided, since the lowest states are too close to rank with confidence. DFT often gives a metal weak moments that the real one lacks, so this one's may not be real."]}, "run_times": {"this_property": ["Our DFT code, r²SCAN single point with Bader charges (10 atoms, 882 k-points, spin-polarised): 2.2 min on 4 vCPUs (Intel Xeon)."]}}